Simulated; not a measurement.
{"kind": "a ferroelectric domain wall in a random alloy", "material": "Al₀.₉₁₇Ga₀.₀₈₃N", "phase": "wurtzite (P6₃mc), whose non-polar parent has flat hexagonal layers. That phase is assumed, and needn't be the stable one, nor switch in practice", "condition": "on its own relaxed lattice", "wall": "180° wall on (21-30), an IDB* with a kink every 2½ cells, whose step moves those kinks", "method": "Plane-wave PAW DFT at 0 K, with no applied field and no zero-point energy, in our DFT code, whose builds are named with the runs below. The main method is r²SCAN+rVV10, on whose forces the structures were relaxed. The periodic cell has 216 sites and two walls, and is 27 Å long. It holds one random arrangement (number 2), with the guests spread evenly over the planes, and its lattice is the single domain's, relaxed in the host's shape. The wall's energy is the mean of four walls, from two cells in which the domains have changed places, so that the alloy's local preference for either domain cancels. One wall was then put at four places, 1.0 Å apart, which climbing elastic bands join. The learned potential PET-MAD proposed starts and steps. It relaxed 6 shaken copies of each single domain, 11 of each place of the wall and several starting paths for each band, and DFT tried the lowest. A copy of a single domain in which a row had reversed wasn't counted, though in a rich alloy one can be lower. The values in r²SCAN, PBEsol, LDA and HSE06 are single points on the main method's structures, stretched as each one's lattice of the pure host is, which tend to agree better than separate relaxations would. In a rich alloy the pure host's stretch leaves the other methods under stress. VASP 6.6.1 repeated the main method's points, with its own PAW potentials at 600 eV, and a roughly converged run put another spin state of one structure 5.2 eV higher. Our DFT code's energies are on a shifted 2×2×1 k-mesh, at a cutoff of 540 eV (510 in HSE06). Its search for lower electronic states was on for each of those points, which were closed shells, without spin. Each step reverses only two columns, so its barrier goes by the few cations in those, and no mean is given.", "numerical_checks": "One arrangement in a small cell is only a sample. Along one series of AlScN the wall's energy strayed from a smooth trend by up to about 20%. Barriers hold only for the cell that is named, since in AlN eight lone defects' effects on one changed by 100% of their mean size, on average, in a cell of twice the area.", "series": ["The 180° wall on (21-30), an IDB* with a kink every 2½ cells, whose step moves those kinks, in AlN alloyed with Ga, in arrangement 2, changing the share of its Al that is replaced", "The 180° wall on (21-30), an IDB* with a kink every 2½ cells, whose step moves those kinks, in AlN with about 8% of its Al replaced, in arrangement 2, changing the guests"], "lab_check": "No measured barrier or binding energy was found, nor any directly measured wall energy, so those are unchecked. The main method met five of six marks on walls' structure and gap, which were set beforehand. At GaN's (10-10) wall one domain's Ga layers lie 7.5 pm along c from the other's N layers, against a measured 8 ± 1 (7% less), and the wall expands by 4.7 pm, against 0 ± 4, which is the miss (1.7% of the planes' spacing; Labat et al., doi:10.1021/acsnano.5b03857). That plane is lower than (11-20), as is seen. The gap there is unchanged within 0.4%, where luminescence suggests a fall of 0.55% (arXiv:1607.04036). That met its mark only barely, so small changes of a gap shouldn't be trusted. In GaN with 31% Sc, the steps between facing columns are 2% larger for the metals, and 15% smaller for N, than those imaged in a film that its authors modelled at that share (arXiv:2312.08645).", "wall_energy_mJ_per_m2": {"r²SCAN+rVV10": 298, "r²SCAN": 284, "PBEsol": 293, "LDA": 308, "HSE06": 287, "r²SCAN+rVV10 in VASP": 297}, "agreement": "The methods agree on the sign of the wall's energy, and span 8% of the largest value.", "frame": "The wall lies in the xy plane, with the domain A above it and B below, and a step moves it upwards, so that B grows. From the non-polar parent, A's cations are shifted against its anions towards +x, and B's towards −x, and at a 90° wall both towards +z as well. A row is a line of atoms along x.", "steps": [{"band": 1, "cations_in_the_rows_that_reverse": {"Al": 4}, "barrier_upwards_and_downwards_eV": {"r²SCAN+rVV10": [1.055, 1.052], "r²SCAN": [1.058, 1.054], "PBEsol": [0.967, 0.965], "LDA": [1.004, 1.002], "HSE06": [1.042, 1.038], "r²SCAN+rVV10 in VASP": [1.067, 1.064]}}, {"band": 2, "cations_in_the_rows_that_reverse": {"Ga": 1, "Al": 3}, "barrier_upwards_and_downwards_eV": {"r²SCAN+rVV10": [1.071, 1.066], "r²SCAN": [1.075, 1.07], "PBEsol": [0.981, 0.976], "LDA": [1.02, 1.014], "HSE06": [1.059, 1.054], "r²SCAN+rVV10 in VASP": [1.084, 1.082]}}, {"band": 3, "cations_in_the_rows_that_reverse": {"Al": 4}, "barrier_upwards_and_downwards_eV": {"r²SCAN+rVV10": [1.103, 1.086], "r²SCAN": [1.105, 1.089], "PBEsol": [1.013, 0.994], "LDA": [1.047, 1.032], "HSE06": [1.086, 1.073], "r²SCAN+rVV10 in VASP": [1.117, 1.1]}}], "in_r²SCAN+rVV10": {"lattice_Å": {"a": 3.109, "c": 4.993}, "shift_between_the_domains_as_a_share_of_the_pure_host's": 1.01, "wall's_area_in_the_cell_Å2": 82.1, "pure_host's_wall_energy_mJ_per_m2": 292, "bonds_and_charges": {"about": "An ion's neighbours are the counter-ions within 1.27 times the mean of its three shortest bonds.", "in_a_single_domain": {"Al": {"ions_by_number_of_neighbours": {"4": 99}, "shortest_mean_longest_bond_Å": [1.873, 1.89, 1.905], "least_and_most_Bader_charge": [2.5, 2.5]}, "N": {"least_and_most_Bader_charge": [-2.5, -2.08]}, "Ga": {"ions_by_number_of_neighbours": {"4": 9}, "shortest_mean_longest_bond_Å": [1.931, 1.94, 1.954], "least_and_most_Bader_charge": [1.66, 1.66]}}, "within_2.9_Å_of_the_walls": {"Al": {"ions_by_number_of_neighbours": {"4": 44}, "shortest_mean_longest_bond_Å": [1.853, 1.883, 1.923], "least_and_most_Bader_charge": [2.5, 2.51]}, "N": {"least_and_most_Bader_charge": [-2.51, -2.08]}, "Ga": {"ions_by_number_of_neighbours": {"4": 4}, "shortest_mean_longest_bond_Å": [1.901, 1.934, 1.987], "least_and_most_Bader_charge": [1.66, 1.67]}}}}, "gap_on_the_k-mesh,_which_misses_Γ,_in_a_single_domain_and_with_the_walls_eV": {"r²SCAN+rVV10": [5.44, 5.32], "HSE06": [6.24, 6.12]}, "structure_in_r²SCAN+rVV10": {"about": "The atoms within 2.9 Å of the plane where the domains were joined, in Å.", "cell": [[9.986, 0.0, 0.0], [0.0, 8.226, 0.0], [-0.006, 2.937, 27.552]], "atoms": ["Ga -0.440 2.355 -2.737", "N 2.666 2.355 -2.740", "Al 4.562 2.348 -2.719", "N 7.603 2.355 -2.728", "Al 2.075 4.114 -2.389", "N 0.186 4.153 -2.386", "Al 7.043 4.118 -2.392", "N 5.151 4.112 -2.394", "Al -0.436 7.629 -1.710", "N 2.673 7.629 -1.717", "Al 4.559 7.641 -1.700", "N 7.660 7.639 -1.712", "Al 2.100 1.159 -1.410", "N 0.189 1.125 -1.414", "Al 7.057 1.159 -1.400", "N 5.138 1.164 -1.391", "Al -0.427 4.743 -0.719", "N 2.659 4.719 -0.716", "Al 4.574 4.733 -0.720", "N 7.642 4.719 -0.727", "Al 2.076 6.451 -0.382", "N 0.158 6.467 -0.371", "Al 7.067 6.450 -0.382", "N 5.153 6.461 -0.374", "Ga 0.250 1.775 0.400", "N 2.237 1.761 0.368", "Al 5.243 1.776 0.386", "N 7.166 1.765 0.382", "Al 2.768 3.502 0.717", "N -0.338 3.552 0.730", "Al 7.734 3.504 0.710", "N 4.681 3.514 0.711", "Al 0.257 7.053 1.415", "N 2.178 7.059 1.401", "Al 5.251 7.058 1.409", "N 7.171 7.055 1.398", "Al 2.780 0.576 1.707", "N -0.352 0.558 1.760", "Al 7.749 0.574 1.707", "N 4.665 0.583 1.712", "Al 0.285 4.123 2.394", "N 2.175 4.117 2.388", "Al 5.255 4.118 2.383", "N 7.140 4.146 2.365", "Al 2.766 5.878 2.728", "N -0.331 5.869 2.743", "Al 7.760 5.882 2.728", "N 4.658 5.871 2.731"]}, "run_times": ["r²SCAN+rVV10 relaxation of the unit cell in our DFT code, with starts or steps proposed by the learned potential PET-MAD, and its Berry phases (4 atoms): 26 s on 8 vCPUs (AMD EPYC).", "r²SCAN+rVV10 relaxations and elastic bands of a clean wall in our DFT code, with starts or steps proposed by the learned potential PET-MAD (108 atoms): 710 s on 8 vCPUs (AMD EPYC).", "r²SCAN+rVV10 single points in our DFT code, with a search for lower electronic states (108 atoms): 142 s on 8 vCPUs (AMD EPYC).", "r²SCAN+rVV10 relaxations of the alloy's two single domains, in our DFT code, with starts or steps proposed by the learned potential PET-MAD (216 atoms): 241 s on 16 vCPUs (AMD EPYC).", "r²SCAN+rVV10 relaxations of the alloy with the wall at one place, in our DFT code, with starts or steps proposed by the learned potential PET-MAD, 5 runs (216 atoms): 184 to 277 s each on 16 vCPUs (AMD EPYC).", "r²SCAN+rVV10 elastic bands of one step of the wall, in our DFT code, with starts or steps proposed by the learned potential PET-MAD, 3 runs (216 atoms): 841 to 1,007 s each on 16 vCPUs (AMD EPYC).", "r²SCAN+rVV10 single points in our DFT code, with a search for lower electronic states (216 atoms): 463 s on 16 vCPUs (AMD EPYC).", "r²SCAN relaxation of the unit cell in our DFT code, with starts or steps proposed by the learned potential PET-MAD, and its Berry phases (4 atoms): 22 s on 8 vCPUs (AMD EPYC).", "r²SCAN single points in our DFT code, with a search for lower electronic states (216 atoms): 372 s on 16 vCPUs (AMD EPYC).", "PBEsol relaxation of the unit cell in our DFT code, with starts or steps proposed by the learned potential PET-MAD, and its Berry phases (4 atoms): 20 s on 8 vCPUs (AMD EPYC).", "PBEsol single points in our DFT code, with a search for lower electronic states (216 atoms): 247 s on 16 vCPUs (AMD EPYC).", "LDA relaxation of the unit cell in our DFT code, with starts or steps proposed by the learned potential PET-MAD, and its Berry phases (4 atoms): 17 s on 8 vCPUs (AMD EPYC).", "LDA single points in our DFT code, with a search for lower electronic states (216 atoms): 240 s on 16 vCPUs (AMD EPYC).", "HSE06 relaxation of the unit cell in our DFT code, with starts or steps proposed by the learned potential PET-MAD (4 atoms): 19 s on 8 vCPUs (AMD EPYC).", "HSE06 single points in our DFT code, with a search for lower electronic states (216 atoms): 110 s on one H200."]}